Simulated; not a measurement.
{"step": "AlCl2I* → AlClI* + Cl*", "face": "D0₂₃-ZrAl₃(110)", "about": "Part of a network of reactions for the thermal atomic layer deposition of ZrAl3 on itself. The slab was cut from the crystal at rev-vdW-DF2's lattice (a = 4.007, c = 17.296 Å), and is 8.6 Å thick, with its lowest 57% of atoms held and Al outermost. In rev-vdW-DF2 it had the lowest surface energy of 26 endings of 5 low-index faces that aren't polar, each in its smallest cell, at chemical potentials midway between those of the film's equilibria with its two neighbouring solids. In rev-vdW-DF2's tests of this slab with Cl, CO and an adatom, a finer k-mesh than the energies' moved an energy of adsorption by up to 0.03 eV (1.9%), a wider cell (where the site was the same) by 0.01 eV (0.7%), and more held layers by 0.05 eV (3.6%), where the percentages are of those energies' mean size. The film is taken to be this form of the crystal, though it may grow in another, or be amorphous.", "method": "Plane-wave PAW DFT in our DFT code. rev-vdW-DF2 made the structures and vibrations, from starts that learned potentials proposed, and r²SCAN+rVV10, optB88-vdW and RPBE are single points on those structures. optB88-vdW is close kin to rev-vdW-DF2, so their agreement shows little, and RPBE has no dispersion, so it binds large fragments too weakly. A star marks what is adsorbed. Each fragment is alone in its cell on a clean face, where a film that grows is crowded and rough. Energies are electronic, with no zero-point energy unless they say so. The slab is Al66Zr18, with its lowest 48 atoms held, in a cell of 1.47 nm² by 25 Å, with a dipole correction. Its k-mesh is 2×2 shifted for structures and 3×3 shifted for energies, which are extrapolated from a Gaussian smearing of 0.2 eV. Each energy had a search for lower electronic states. rev-vdW-DF2's also tested for a magnet, and the other methods have spin only where it found one. Wavenumbers are with the slab held still, so by the reduced mass the stretch of a bond to one of its atoms is too low, by up to about half where that atom is much the lighter. Reactants and products are each at their lowest found, and apart, from runs that aren't among those timed here. Free molecules and solids were relaxed in rev-vdW-DF2 too, in cells and meshes of their own, and each method has one cutoff for them and the slab. Atoms count as bonded within 1.22 times the sum of their covalent radii plus 0.1 Å, and hollows of different stacking aren't told apart.", "search": "The learned potential PET-MAD began 18 scans and 40 guesses with the bonds half made, and refined the lowest, which it also tried at 24 other places. Another learned potential climbed from 32 copies of the lowest tops. DFT tried 3 of the lowest paths, and a lower one may exist. Moves between sites and conformers are taken to be faster than the step. One calculator jumped between all these structures, which is the likely cause of any warning on its trajectory's energy.", "known_errors": ["Against 15 barriers of small molecules on Ru, Rh, Ir and NiAl, derived from measurements (three are those of functionals that match molecular beams, one of them RPBE), the mean absolute error was 0.41 eV (46% of the mean size) in rev-vdW-DF2, 0.50 (55%) in r²SCAN+rVV10, 0.35 (39%) in optB88-vdW and 0.16 (18%) in RPBE. On average rev-vdW-DF2 put the 7 from the gas 0.56 eV (77%) too low, the 5 splittings on the surface 0.29 eV (31%) too low and the 3 recombinations 0.28 eV (22%) too high. In rev-vdW-DF2, 29 differences between them of over 0.2 eV (0.87 on average) were 58% off, and 86% had the right sign. So rev-vdW-DF2 missed our pass mark (0.2 eV and 25%, with differences under 50% off and 85% right in sign). RPBE met it. Trends between faces are barely tested. No measured case had a halogen, a precursor or a large ligand, or was on Mo or a silicide.", "In all 26 whole reactions that were checked against tabulated enthalpies (of metal halides, carbonyls and RuO₄), all four methods put the way from the gaseous precursor to the film too far uphill, by a mean 1.6 to 1.9 eV a molecule (47% to 57% of the mean size). Their spread doesn't show this error, and how it's shared among the steps is unknown.", "A random 162 steps were searched again on PET-MAD alone, about three times as hard and from another seed. In rev-vdW-DF2 its top was over 0.1 eV lower (about 14% of a typical barrier) in 24, and that much higher in 11. Only 10 of the lower ones were converged saddles that lead to the products, and those were at most 0.5 eV lower.", "As a test of the program alone, VASP made r²SCAN+rVV10 single points on the same structures for 1099 steps of smaller fragments without spin. Its barriers differed from our DFT code's by a mean 0.004 eV (0.6% of their mean size), and by at most 0.03."], "outcome": "The top is a saddle that was converged on DFT's forces, with a negative curvature along its mode. DFT relaxations from its two sides gave the structures before and after it. Those could stop at 0.05 eV/Å, so either may be a shelf and no true minimum.", "top_above_the_reactants_eV": {"rev-vdW-DF2": 0.1, "r²SCAN+rVV10": 0.14, "optB88-vdW": 0.09, "RPBE": 0.08, "range": "0.06 eV, 59% of their mean size (0.05 eV without RPBE)"}, "top_above_the_free_molecule_eV": {"rev-vdW-DF2": -2.27, "r²SCAN+rVV10": -2.32, "optB88-vdW": -2.23, "RPBE": -1.36, "range": "0.96 eV, 47% of their mean size (0.09 eV without RPBE)", "signs": "agree"}, "reaction_energy_eV": {"rev-vdW-DF2": -0.06, "r²SCAN+rVV10": -0.03, "optB88-vdW": -0.05, "RPBE": -0.16, "range": "0.13 eV, of values near zero (0.03 eV without RPBE)", "signs": "too near zero to tell"}, "rates": {"about": "By transition-state theory, at kT/h over the highest in free energy of the top and the two sides, with no tunnelling, diffusion or count of equivalent paths. Where two fragments meet, a constant is per site, and is to be multiplied by both coverages. The adsorbate's atoms vibrate harmonically on a rigid slab, with imaginary modes and those under 50 cm⁻¹ raised to that, which understates the entropy of what is loosely bound.", "°C": [200, 300, 400], "forward": {"rev-vdW-DF2_zero_point_change_to_the_top_eV": -0.01, "rev-vdW-DF2_prefactor_over_the_top_at_300_°C_per_s": "4.7e+12", "log10_rate_constant_per_s": {"rev-vdW-DF2": [11.7, 11.9, 12.0], "r²SCAN+rVV10": [11.3, 11.6, 11.7], "optB88-vdW": [11.8, 11.9, 12.1], "RPBE": [11.9, 12.1, 12.2], "range": [0.6, 0.5, 0.5], "range_without_RPBE": [0.5, 0.3, 0.4]}}, "backward": {"rev-vdW-DF2_zero_point_change_to_the_top_eV": 0.0, "rev-vdW-DF2_prefactor_over_the_top_at_300_°C_per_s": "2.3e+12", "log10_rate_constant_per_s": {"rev-vdW-DF2": [10.7, 11.0, 11.2], "r²SCAN+rVV10": [10.6, 10.9, 11.2], "optB88-vdW": [10.9, 11.1, 11.3], "RPBE": [9.9, 10.4, 10.7], "range": [1.0, 0.7, 0.6], "range_without_RPBE": [0.3, 0.2, 0.1]}}, "from_the_gas": {"about": "Of an ideal gas that is trapped at every collision, and then either leaves or takes this step, on 15 sites a nm².", "collisions_per_site_and_s_at_10_Pa": [5400.0, 4900.0, 4500.0], "log10_chance_per_collision": {"rev-vdW-DF2": [0.0, 0.0, 0.0], "r²SCAN+rVV10": [0.0, 0.0, 0.0], "optB88-vdW": [0.0, 0.0, 0.0], "RPBE": [0.0, 0.0, 0.0], "range": [0.0, 0.0, 0.0], "range_without_RPBE": [0.0, 0.0, 0.0]}}}, "in_rev-vdW-DF2": {"apart": {"AlCl2I*": "Al to 3 Al and 1 Zr; Cl to 1 Al (×2); I to 1 Al", "AlClI*": "Al to 4 Al and 1 Zr; Cl to 1 Al; I to 1 Al", "Cl*": "Cl to 2 Al"}, "along_the_path": {"before": {"eV_against_the_top_on_the_structures_mesh": -0.1, "parting_Al1–Cl3_Å": 2.38, "bonded": "Al to 3 Al and 1 Zr; Cl to 1 Al (×2); I to 1 Al"}, "top": {"eV_against_the_top_on_the_structures_mesh": 0.0, "parting_Al1–Cl3_Å": 2.99, "bonded": "Al to 4 Al and 1 Zr; Cl to 1 Al (×2); I to 1 Al"}, "after": {"eV_against_the_top_on_the_structures_mesh": -0.17, "parting_Al1–Cl3_Å": 3.76, "bonded": "Al to 4 Al and 1 Zr; Cl to 1 Al; Cl to 2 Al; I to 1 Al"}}, "at_the_top": {"bonds_to_the_slab_Å": {"Al1–Zr(s)": [2.72], "Al1–Al(s)": [2.87, 2.91, 2.98, 3.03], "Cl2–Al(s)": [2.58], "Cl3–Al(s)": [2.26], "I4–Al(s)": [3.0]}, "own_bonds_Å": {"Al1–Cl2": 2.25, "Al1–I4": 2.63}, "bader_charge_e": -1.44, "bader_charges_e": {"Al1": 0.93, "Cl2": -0.86, "Cl3": -0.83, "I4": -0.69}, "work_function_eV": {"clean": 4.21, "with_it": 4.53}, "d_band_centre_of_the_bonded_atoms_when_clean_eV": 1.24, "largest_move_of_a_slab_atom_Å": 0.13, "wavenumbers_cm-1": "75i 30 40 63 69 89 107 138 162 255 305 392", "structure_Å": "Al1 0.00 0.00 1.23; Cl2 -1.94 0.35 2.31; Cl3 -0.04 -2.84 2.15; I4 2.04 0.32 2.87; Zr(s) 0.18 -0.04 -1.48; Al(s) 2.69 -0.50 0.05; Al(s) 0.73 -2.51 0.05; Al(s) -2.49 0.49 -0.20; Al(s) -0.39 2.57 -0.33"}}, "notes": ["No barrier was sought between the gas and its adsorbed state."], "run_times": ["a search for a fragment's poses with the learned potential PET-MAD (88 atoms): 383 s on 16 vCPUs (Intel Xeon).", "a search for a step's saddles with the learned potential PET-MAD (88 atoms): 505 s on 16 vCPUs (AMD EPYC).", "rev-vdW-DF2 search for a saddle and its ends in our DFT code, with the learned potential PET-MAD choosing the steps (88 atoms): 475 s on 16 vCPUs (AMD EPYC).", "rev-vdW-DF2 relaxation of a slab in our DFT code (84 atoms): 34 s on 16 vCPUs (Intel Xeon).", "rev-vdW-DF2 single point on a slab in our DFT code, with a search for lower electronic states, 3 runs (84 to 88 atoms): 63 to 430 s each on 16 vCPUs (AMD EPYC, Intel Xeon).", "r²SCAN+rVV10 single point on a slab in our DFT code, with a search for lower electronic states, 2 runs (84 to 88 atoms): 99 to 166 s each on 16 vCPUs (AMD EPYC).", "optB88-vdW single point on a slab in our DFT code, with a search for lower electronic states, 2 runs (84 to 88 atoms): 56 to 58 s each on 16 vCPUs (AMD EPYC).", "RPBE single point on a slab in our DFT code, with a search for lower electronic states, 2 runs (84 to 88 atoms): 31 to 61 s each on 16 vCPUs (AMD EPYC, Intel Xeon).", "searches for saddles and their ends with a learned potential, and not DFT (88 atoms): 8 s on one shared H100.", "rev-vdW-DF2 force constants of an adsorbate by finite differences in our DFT code (88 atoms): 279 s on 16 vCPUs (AMD EPYC)."]}